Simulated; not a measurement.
{"film": "amorphous In₂O₃", "defect": "one added H", "method": "Plane-wave PAW DFT in VASP 6.6.1, with the potentials In_d, Ga_d_GW, Zn, O and H, at 450 eV, in a periodic amorphous cell of about 72 metal atoms, made self-consistent at the one k-point (¼, ¼, ¼). Each run begins with a rough one in PBEsol, which in a charged cell gives a BRMIX warning, as it starts from neutral atoms. Every run is a single point at a structure that r²SCAN relaxed in our DFT code, in a cell that a learned potential had quenched. A defect's structure is a minimum from a search about one site. It needn't be the lowest there, nor its charge the stable one. The cell has one defect for about 100 O, and a uniform background cancels any charge. Its O are matched to the perfect film's by the least movement, which also names any vacant site, and a distance from the defect is from the nearest of that site and its H. r²SCAN and LAK are meta-GGAs, and HSE06 is a screened hybrid. A shift is a core electron's binding energy, as XPS sees it, less its element's mean in the perfect cell. An initial-state shift has no hole, and is that of the depth of r²SCAN's 1s level, for the metals too. A shift with the hole comes from the cost in total energy of taking an electron from one atom's O 1s, In 3d, Ga 2p or Zn 2p shell and out of the cell, while the valence electrons relax, without spin, and the atoms and the other core electrons are held. That cost less the 1s level's depth is set against its mean over eight O, or two atoms of that metal, drawn at random from the perfect cell, and the difference is added to the initial-state shift. A defect's cell is aligned with the perfect one on the levels of the half of the atoms that lie furthest from the defect. The atoms described are any hydroxyl's O, the nearest metal to any H on metal and, where electrons are trapped, the nearby metal or pair of metals whose spheres gain most s electrons in r²SCAN. Beside an H, those must also match the metals that hold the electrons in our DFT code. If that leaves no O or no metal, the most changed one is added, which is that within 4 Å whose 1s level the defect moves most, up or down. In, Ga and Zn count as bonded to O within 2.65, 2.35 and 2.5 Å, and to H within 2.45, 2.2 and 2.25, and H to O within 1.3.", "film's_making": "The film is modelled by 7 cubic, periodic and stoichiometric cells of 180 atoms, with no surface and no hydrogen of their own. A learned potential cooled each from a melt, at 30 K/ps from 1,900 to 700 K, at no pressure. Most compositions were cooled more slowly, but those like this one then tend to crystallise. 5 more of this film's cells were dropped for beginning to crystallise. r²SCAN relaxed the cells to zero pressure, though a cube keeps a shear stress of about 1 GPa, and aged them: it put a vacancy (neutral, and +2) or a proton at each O, or a hydride beside each metal atom, relaxed, undid that and relaxed again, and kept any form that was over 0.04 eV lower with no O–O or metal–metal bond. A wider search can still find lower ones. A sputtered or ALD film isn't made so, and its structure may differ.", "known_errors": "An initial-state shift can have the wrong sign beside a defect: in our first 450 or so defects, r²SCAN's hole added 0.4 to 1.0 eV at a hydroxyl, and took 0.3 to 1.0 eV from a metal with trapped electrons, 0.2 ± 0.1 from a hydride's metal and 0.1 ± 0.2 from an O beside a vacancy. Beside a charged defect that was alone, with no free carriers, the shifts would be roughly 0.2 eV higher for each positive charge and lower for each negative one, which can be 100% of them, and that isn't added. The few drawn atoms leave the zero of the shifts with a hole unsure by about 0.04 eV, or 8% of a shift of 0.5 eV. In five defects' cells, a cutoff of 600 eV or four k-points moved r²SCAN's shifts by at most 0.01 eV, or 2% of their mean size. Between gases, such shifts were within about 5% of those of PySCF with all electrons, though each metal had only two or three gases. No larger cell was tried, and no second code has repeated a film.", "lab_check": "Against hydroxyls' measured O 1s shifts in eight crystalline hydroxides and oxyhydroxides, r²SCAN's were 14% (0.16 eV) off on average, mostly too small, which passes our bar of 25%. LAK's and HSE06's were 12% off. In amorphous InGaZnO₄, ZnGa₂O₄ and ZnAl₂O₄, seven separations of O 1s from a metal's line, less the same in that metal's own oxide, were 92% (0.23 eV) off in r²SCAN, which misses that bar, though the sources themselves scatter by 0.1 to 0.3 eV. The shifts of metal–metal bonds in GaSe and InSe had the right sign and were 33% too small, but are too few for a test. No shift at a vacancy or a hydride was checked.", "series": "XPS shifts: added H atoms in amorphous In₂O₃", "cell": {"name": "cell 5, site 128", "atoms_with_no_defect": "In72 O108", "side_Å": 13.43, "film's_density_g/cm³": 6.77}, "charge": "−1", "hydrogen_is": "H on metal", "atoms_within_4_Å_of_the_defect_or_described_below,_by_their_numbers_in_this_cell,_xyz_in_Å": "H 180: 0.00 0.00 0.00; In 58: 0.26 2.00 -0.64; In 30: -1.92 -0.36 -1.01; In 16: 1.81 0.08 1.57; O 144: 1.17 0.60 -2.05; In 8: 1.14 -1.88 -1.26; O 148: -1.99 1.66 -0.35; O 176: 1.12 2.07 1.36; O 122: 0.27 -0.87 2.59; O 150: -0.80 -1.81 -1.91; O 128: 2.17 -1.74 0.63; O 169: -2.29 -1.56 0.77; In 49: -0.72 -2.49 1.79; O 115: 0.32 -3.49 0.25; O 145: 3.68 0.43 0.31; O 86: -0.70 2.79 -2.40; O 93: -1.58 1.56 3.07; In 42: 3.28 0.84 -1.73; In 13: -2.83 2.20 1.50; O 78: 2.55 2.75 -1.13; O 160: 3.13 -1.38 -1.94", "about_this_form": ["This form came from a search for H on metal, which usually isn't the lowest at this charge: in r²SCAN a hydroxyl beside a metal–metal bond is often lower.", "The film doesn't go back once this defect is undone, so its changes include a lasting rearrangement."], "atoms": [{"line": "O 1s of atom 78", "is": "the most changed O within 4 Å", "neighbours_(and_how_many_O_each_metal_has)": "In at 2.08 Å (5 O), In at 2.13 Å (5 O), In at 2.15 Å (6 O), In at 2.46 Å (6 O)", "from_the_defect_Å": 3.92, "in_the_perfect_film": "In at 2.07 Å (5 O), In at 2.15 Å (5 O), In at 2.21 Å (6 O), In at 2.30 Å (6 O)", "moved_from_there_Å": 0.25, "initial-state_shift_in_r²SCAN_eV": -0.24, "of_which_the_change_from_the_perfect_film_eV": -0.47, "shift_with_the_hole_eV": {"r²SCAN": -0.21, "LAK": -0.23, "HSE06": -0.22}}, {"line": "In 3d of atom 58", "is": "the nearest metal to an H on metal", "neighbours": "O at 2.16, 2.18, 2.19, 2.25, 2.29 and 2.46 Å; H at 2.11 Å; nearest metal In at 3.15 Å", "from_the_defect_Å": 2.11, "in_the_perfect_film": "O at 2.10, 2.12, 2.16, 2.18, 2.22 and 2.30 Å; nearest metal In at 3.10 Å", "moved_from_there_Å": 0.24, "initial-state_shift_in_r²SCAN_eV": 0.29, "of_which_the_change_from_the_perfect_film_eV": 0.24, "shift_with_the_hole_eV": {"r²SCAN": 0.17, "LAK": 0.19, "HSE06": 0.16}}], "other_atoms_within_4_Å": {"columns": "the atom (and its neighbours), its distance from the defect in Å, its initial-state shift in r²SCAN, and the change in that from the perfect film, in eV", "rows": ["In 30 (5 O and 1 H, was 6 O) 2.20 0.15 0.13", "In 16 (5 O and 1 H, was 6 O) 2.40 -0.19 0.13", "O 144 (In4) 2.44 -0.43 -0.26", "In 8 (6 O) 2.53 0.07 0.43", "O 148 (In4) 2.61 0.50 -0.11", "O 176 (In4) 2.72 0.49 0.16", "O 122 (In3) 2.75 -0.45 0.00", "O 150 (In3) 2.75 -0.34 0.12", "O 128 (In4) 2.85 -0.18 0.09", "O 169 (In4) 2.87 -0.06 0.11", "In 49 (5 O) 3.15 -0.10 -0.01", "O 115 (In4) 3.51 0.00 -0.24", "O 145 (In4) 3.72 -0.15 -0.14", "O 86 (In4) 3.75 -0.02 -0.37", "O 93 (In4) 3.79 -0.24 0.01", "In 42 (5 O) 3.80 -0.19 -0.49", "In 13 (6 O) 3.89 0.14 -0.01", "O 160 (In4) 3.93 -0.19 0.08"]}, "initial-state_shifts_in_r²SCAN_of_the_cell's_108_O": {"mean_change_from_the_perfect_film_of_the_13_within_4_Å_eV": -0.08, "greatest_eV": {"here": 0.69, "at_the_same_sites_in_the_perfect_film": 0.71}, "number_over_+0.8_eV": {"here": 0, "at_the_same_sites_in_the_perfect_film": 0}}, "rough_addition_to_the_shifts_beside_the_defect_if_it_were_alone,_with_no_background_or_free_carriers,_as_a_point_charge_in_the_film's_calculated_static_permittivity_eV": -0.16, "mean_seconds_for_one_hole_on_16_vCPUs,_with_the_last_two_starting_from_r²SCAN's_orbitals": {"the start in PBEsol": 244, "r²SCAN": 338, "LAK": 504, "HSE06": 2350}, "run_times": ["r²SCAN ground state, with core levels and field gradients, in VASP, 2 runs (180 to 181 atoms): 460 to 911 s each on 16 vCPUs (AMD EPYC).", "single points with a core hole in r²SCAN, then LAK, then HSE06, in VASP, 2 runs (181 atoms): 3,399 to 3,474 s each on 16 vCPUs (AMD EPYC, Intel Xeon).", "LAK ground state, with core levels and field gradients, in VASP (181 atoms): 890 s on 16 vCPUs (AMD EPYC).", "HSE06 ground state, with core levels and field gradients, in VASP (181 atoms): 2,034 s on 16 vCPUs (AMD EPYC)."]}